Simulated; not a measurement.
{"formula": "NiIrSe6", "space_group": "P-1", "property": "Mössbauer parameters", "of": {"nucleus": "193Ir"}, "method": {"name": "r²SCAN", "program": "dft", "known_error": "These runs use the DFT code's usual PAW data, as the ground state did."}, "notes": ["The hyperfine field rests on the calculated magnetic order, leaves out its orbital and dipolar parts, which can be as large, and isn't given as a value. It has hardly been tested at this nucleus, and may be several times off.", "Spin–orbit coupling is left out, which can move the gradients at and beside Ir. In our tests it moved some heavy elements' by next to nothing, and Bi's in Bi₂Se₃ by over half.", "The gradients are those of the magnetic state, whose order, uneven filling of the orbitals or slight distortion can give a site a gradient or an asymmetry that the structure's symmetry forbids.", "Where the asymmetry is near 1, the signs and Vzz's axis say little.", "The remaining notes are on the crystal's structure and ground state.", "r²SCAN can choose the wrong magnetic order, or give one to a crystal that really has none."], "caution": "The crystal's structure or ground state is in some doubt; see the notes after the results.", "structure": {"cell": {"a": 5.804, "b": 5.827, "c": 5.994, "alpha": 100.96, "beta": 111.43, "gamma": 91.23}, "sites": [["Ni", "1a", 0, 0, 0], ["Ir", "1e", 0.5, 0.5, 0], ["Se", "2i", 0.064, 0.3397, 0.8804], ["Se", "2i", 0.3201, 0.8608, 0.8783], ["Se", "2i", 0.4401, 0.3436, 0.5656]], "relaxed_in": "r²SCAN", "starting_structure": "a calculated one from the Alexandria database"}, "values": {"sites": {"Ir": {"isomer_shift_mm_per_s": -0.63, "quadrupole_splitting_mm_per_s": 1.05, "Vzz_1e21_V_per_m2": 6.14, "asymmetry": 0.82, "Vzz_axis": "at 61° to its shortest bond (to Se)", "contact_hyperfine_field_T": null}}}, "ground_state": {"method": "r²SCAN", "program": "dft", "energy_above_hull_meV_per_atom": 65, "magnetic_order": "antiferromagnetic"}, "notes_on_the_results": {"notes": ["The parameters are for atoms at rest. Velocities are for the γ ray of 73 keV. The splitting has the sign of eQVzz, for the ground level's tabulated quadrupole moment Q of +751 mb (Stone, IAEA, INDC(NDS)-0833, 2021).", "At Ir the calculation gives a contact hyperfine field of zero.", "By Löwdin's projections in the DFT code, Ir's d orbitals hold 7.89 electrons, and dxy + dx²−y² − (dxz + dyz)/2 − dz² is +0.07, with z along the axis of Vzz. These counts move charge from anions to cations, so they compare only between sites with like neighbours, and to about 0.03 electron. A positive imbalance makes Vzz more positive, but uneven p orbitals, which aren't counted, often outweigh it.", "The isomer shift is against Ir metal, from the density at the nucleus by a straight line that is fitted to the measured shifts of 7 sites. So few sites make the known error itself unsure, and five of them are complex ions, which we calculated in salts of our own choice.", "The remaining notes are on the crystal's structure and ground state.", "The ground state's band edges weren't searched for again with spin–orbit coupling, so its gap with that may be too wide.", "In r²SCAN, a gap as narrow as this crystal's is often half the real one, or less."]}, "run_times": {"this_property": ["r²SCAN single point with electric field gradients (16 atoms, 288 k-points, spin-polarised): 4.4 min on 16 vCPUs (Intel Xeon).", "r²SCAN single point (16 atoms, 288 k-points, spin-polarised): 4.4 min on 16 vCPUs (Intel Xeon).", "Together these used 2.4 vCPU-hours."]}}